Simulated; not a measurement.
{"series": "Core levels after adsorption of EtOH on monoclinic ZrO₂(-111)", "what_changes": "how the surface is ended", "about": "These values are gathered from the members' own records, and the series may have further members that aren't given here. A pair of members is compared in the methods that have both. The methods disagree on it if two put it in opposite orders, each by more than any stated margin, and it's otherwise too close to tell if one is within that margin. Signs are counted likewise. A percentage is null where the mean size is within the margin. Agreement between methods doesn't show that they're right.", "quantities": [{"quantity": "O 1s binding energy from the clean face's vacuum level, in eV", "methods_and_checks": ["Plane-wave PAW DFT in VASP 6.6.1, as the difference of total energies with and without a core hole, corrected on a surface for the hole's periodic images. Each functional takes the same structure, which r²SCAN+rVV10 in our DFT code relaxed, mostly from a learned potential's proposal. Each element's binding energies are tied to one measured line, so the functionals' agreement on their size shows little, and it's their changes between members that test them. The runs have a frozen core, and on our test molecules r²SCAN's 2p shifts of Al, Si, P and S were on average 6 to 7% larger than all-electron PySCF's, by up to 0.6 eV, and some metals' were off by as large a share or more. A small shift whose initial- and final-state parts nearly cancel can be off by a larger one. A member with unlike atoms of an element gives the sort that its note names. Unless the quantity names an element, that atom can be of another element from one member to the next, as the one that binds comes first. Outside metals each face has its own zero, its vacuum level, so a change of binding energy between faces includes that of their potentials, and spectra wouldn't show it as it stands. Members can differ in their site and coverage, and their own records have the known errors."], "members": [{"member": "bare monoclinic ZrO₂(-111)", "note": "1s of O in EtOH, bonded to H and C, and to Zr of the surface; its sort is unchecked against measurements", "r²SCAN": 537.7, "HSE06": 537.7, "PBEsol": 537.75}, {"member": "hydroxylated monoclinic ZrO₂(-111), with 4.5 bridging OH per nm²", "note": "1s of O in EtOH, bonded to H and C, and to Zr of the surface; its sort is unchecked against measurements", "r²SCAN": 537.2, "HSE06": 537.2, "PBEsol": 537.24}], "agreement": {"margin": 0.1, "all methods": {"on_each_member's_sign": {"agree": 2, "disagree": 0}, "on_each_pair's_order": {"agree": 1, "disagree": 0}}, "HSE06 against r²SCAN": {"on_each_member's_sign": {"agree": 2, "disagree": 0}, "on_each_pair's_order": {"agree": 1, "disagree": 0}, "mean_difference": 0.0, "mean_absolute_difference_as_percent_of_the_mean_size": 0.0, "mean_absolute_difference_in_changes_between_members_as_percent_of_their_mean_size": 0.0}, "PBEsol against r²SCAN": {"on_each_member's_sign": {"agree": 2, "disagree": 0}, "on_each_pair's_order": {"agree": 1, "disagree": 0}, "mean_difference": 0.045, "mean_absolute_difference_as_percent_of_the_mean_size": 0.0, "mean_absolute_difference_in_changes_between_members_as_percent_of_their_mean_size": 2.0}}}, {"quantity": "shift from free EtOH's O bonded to H and C, in eV", "methods_and_checks": ["Plane-wave PAW DFT in VASP 6.6.1, as the difference of total energies with and without a core hole, corrected on a surface for the hole's periodic images. Each functional takes the same structure, which r²SCAN+rVV10 in our DFT code relaxed, mostly from a learned potential's proposal. Each element's binding energies are tied to one measured line, so the functionals' agreement on their size shows little, and it's their changes between members that test them. The runs have a frozen core, and on our test molecules r²SCAN's 2p shifts of Al, Si, P and S were on average 6 to 7% larger than all-electron PySCF's, by up to 0.6 eV, and some metals' were off by as large a share or more. A small shift whose initial- and final-state parts nearly cancel can be off by a larger one. A member with unlike atoms of an element gives the sort that its note names. Unless the quantity names an element, that atom can be of another element from one member to the next, as the one that binds comes first. Outside metals each face has its own zero, its vacuum level, so a change of binding energy between faces includes that of their potentials, and spectra wouldn't show it as it stands. Members can differ in their site and coverage, and their own records have the known errors."], "members": [{"member": "bare monoclinic ZrO₂(-111)", "note": "1s of O in EtOH, bonded to H and C, and to Zr of the surface; counted from free EtOH's O bonded to H and C; its sort is unchecked against measurements", "r²SCAN": -1.07, "HSE06": -1.06, "PBEsol": -1.08}, {"member": "hydroxylated monoclinic ZrO₂(-111), with 4.5 bridging OH per nm²", "note": "1s of O in EtOH, bonded to H and C, and to Zr of the surface; counted from free EtOH's O bonded to H and C; its sort is unchecked against measurements", "r²SCAN": -1.56, "HSE06": -1.56, "PBEsol": -1.59}], "agreement": {"margin": 0.1, "all methods": {"on_each_member's_sign": {"agree": 2, "disagree": 0}, "on_each_pair's_order": {"agree": 1, "disagree": 0}}, "HSE06 against r²SCAN": {"on_each_member's_sign": {"agree": 2, "disagree": 0}, "on_each_pair's_order": {"agree": 1, "disagree": 0}, "mean_difference": 0.005, "mean_absolute_difference_as_percent_of_the_mean_size": 0.4, "mean_absolute_difference_in_changes_between_members_as_percent_of_their_mean_size": 2.0}, "PBEsol against r²SCAN": {"on_each_member's_sign": {"agree": 2, "disagree": 0}, "on_each_pair's_order": {"agree": 1, "disagree": 0}, "mean_difference": -0.02, "mean_absolute_difference_as_percent_of_the_mean_size": 1.5, "mean_absolute_difference_in_changes_between_members_as_percent_of_their_mean_size": 4.1}}}, {"quantity": "C 1s binding energy from the clean face's vacuum level, in eV", "methods_and_checks": ["Plane-wave PAW DFT in VASP 6.6.1, as the difference of total energies with and without a core hole, corrected on a surface for the hole's periodic images. Each functional takes the same structure, which r²SCAN+rVV10 in our DFT code relaxed, mostly from a learned potential's proposal. Each element's binding energies are tied to one measured line, so the functionals' agreement on their size shows little, and it's their changes between members that test them. The runs have a frozen core, and on our test molecules r²SCAN's 2p shifts of Al, Si, P and S were on average 6 to 7% larger than all-electron PySCF's, by up to 0.6 eV, and some metals' were off by as large a share or more. A small shift whose initial- and final-state parts nearly cancel can be off by a larger one. A member with unlike atoms of an element gives the sort that its note names. Unless the quantity names an element, that atom can be of another element from one member to the next, as the one that binds comes first. Outside metals each face has its own zero, its vacuum level, so a change of binding energy between faces includes that of their potentials, and spectra wouldn't show it as it stands. Members can differ in their site and coverage, and their own records have the known errors."], "members": [{"member": "bare monoclinic ZrO₂(-111)", "note": "1s of C in EtOH, bonded to 2 H, O and C; its sort is unchecked against measurements", "r²SCAN": 291.82, "HSE06": 291.88, "PBEsol": 291.77}, {"member": "hydroxylated monoclinic ZrO₂(-111), with 4.5 bridging OH per nm²", "note": "1s of C in EtOH, bonded to 2 H, O and C; its sort is unchecked against measurements", "r²SCAN": 291.24, "HSE06": 291.3, "PBEsol": 291.19}], "agreement": {"margin": 0.1, "all methods": {"on_each_member's_sign": {"agree": 2, "disagree": 0}, "on_each_pair's_order": {"agree": 1, "disagree": 0}}, "HSE06 against r²SCAN": {"on_each_member's_sign": {"agree": 2, "disagree": 0}, "on_each_pair's_order": {"agree": 1, "disagree": 0}, "mean_difference": 0.06, "mean_absolute_difference_as_percent_of_the_mean_size": 0.0, "mean_absolute_difference_in_changes_between_members_as_percent_of_their_mean_size": 0.0}, "PBEsol against r²SCAN": {"on_each_member's_sign": {"agree": 2, "disagree": 0}, "on_each_pair's_order": {"agree": 1, "disagree": 0}, "mean_difference": -0.05, "mean_absolute_difference_as_percent_of_the_mean_size": 0.0, "mean_absolute_difference_in_changes_between_members_as_percent_of_their_mean_size": 0.0}}}, {"quantity": "shift from free EtOH's C bonded to 2 H, O and C, in eV", "methods_and_checks": ["Plane-wave PAW DFT in VASP 6.6.1, as the difference of total energies with and without a core hole, corrected on a surface for the hole's periodic images. Each functional takes the same structure, which r²SCAN+rVV10 in our DFT code relaxed, mostly from a learned potential's proposal. Each element's binding energies are tied to one measured line, so the functionals' agreement on their size shows little, and it's their changes between members that test them. The runs have a frozen core, and on our test molecules r²SCAN's 2p shifts of Al, Si, P and S were on average 6 to 7% larger than all-electron PySCF's, by up to 0.6 eV, and some metals' were off by as large a share or more. A small shift whose initial- and final-state parts nearly cancel can be off by a larger one. A member with unlike atoms of an element gives the sort that its note names. Unless the quantity names an element, that atom can be of another element from one member to the next, as the one that binds comes first. Outside metals each face has its own zero, its vacuum level, so a change of binding energy between faces includes that of their potentials, and spectra wouldn't show it as it stands. Members can differ in their site and coverage, and their own records have the known errors."], "members": [{"member": "bare monoclinic ZrO₂(-111)", "note": "1s of C in EtOH, bonded to 2 H, O and C; counted from free EtOH's C bonded to 2 H, O and C; its sort is unchecked against measurements", "r²SCAN": -0.52, "HSE06": -0.5, "PBEsol": -0.59}, {"member": "hydroxylated monoclinic ZrO₂(-111), with 4.5 bridging OH per nm²", "note": "1s of C in EtOH, bonded to 2 H, O and C; counted from free EtOH's C bonded to 2 H, O and C; its sort is unchecked against measurements", "r²SCAN": -1.1, "HSE06": -1.08, "PBEsol": -1.17}], "agreement": {"margin": 0.1, "all methods": {"on_each_member's_sign": {"agree": 2, "disagree": 0}, "on_each_pair's_order": {"agree": 1, "disagree": 0}}, "HSE06 against r²SCAN": {"on_each_member's_sign": {"agree": 2, "disagree": 0}, "on_each_pair's_order": {"agree": 1, "disagree": 0}, "mean_difference": 0.02, "mean_absolute_difference_as_percent_of_the_mean_size": 2.5, "mean_absolute_difference_in_changes_between_members_as_percent_of_their_mean_size": 0.0}, "PBEsol against r²SCAN": {"on_each_member's_sign": {"agree": 2, "disagree": 0}, "on_each_pair's_order": {"agree": 1, "disagree": 0}, "mean_difference": -0.07, "mean_absolute_difference_as_percent_of_the_mean_size": 8.6, "mean_absolute_difference_in_changes_between_members_as_percent_of_their_mean_size": 0.0}}}, {"quantity": "shift from free EtOH's C bonded to 3 H and C, in eV", "methods_and_checks": ["Plane-wave PAW DFT in VASP 6.6.1, as the difference of total energies with and without a core hole, corrected on a surface for the hole's periodic images. Each functional takes the same structure, which r²SCAN+rVV10 in our DFT code relaxed, mostly from a learned potential's proposal. Each element's binding energies are tied to one measured line, so the functionals' agreement on their size shows little, and it's their changes between members that test them. The runs have a frozen core, and on our test molecules r²SCAN's 2p shifts of Al, Si, P and S were on average 6 to 7% larger than all-electron PySCF's, by up to 0.6 eV, and some metals' were off by as large a share or more. A small shift whose initial- and final-state parts nearly cancel can be off by a larger one. A member with unlike atoms of an element gives the sort that its note names. Unless the quantity names an element, that atom can be of another element from one member to the next, as the one that binds comes first. Outside metals each face has its own zero, its vacuum level, so a change of binding energy between faces includes that of their potentials, and spectra wouldn't show it as it stands. Members can differ in their site and coverage, and their own records have the known errors."], "members": [{"member": "bare monoclinic ZrO₂(-111)", "note": "1s of C in EtOH, bonded to 3 H and C; counted from free EtOH's C bonded to 3 H and C; its sort is unchecked against measurements", "r²SCAN": -0.35, "HSE06": -0.33, "PBEsol": -0.42}, {"member": "hydroxylated monoclinic ZrO₂(-111), with 4.5 bridging OH per nm²", "note": "1s of C in EtOH, bonded to 3 H and C; counted from free EtOH's C bonded to 3 H and C; its sort is unchecked against measurements", "r²SCAN": -0.64, "HSE06": -0.64, "PBEsol": -0.69}], "agreement": {"margin": 0.1, "all methods": {"on_each_member's_sign": {"agree": 2, "disagree": 0}, "on_each_pair's_order": {"agree": 1, "disagree": 0}}, "HSE06 against r²SCAN": {"on_each_member's_sign": {"agree": 2, "disagree": 0}, "on_each_pair's_order": {"agree": 1, "disagree": 0}, "mean_difference": 0.01, "mean_absolute_difference_as_percent_of_the_mean_size": 2.0, "mean_absolute_difference_in_changes_between_members_as_percent_of_their_mean_size": 6.9}, "PBEsol against r²SCAN": {"on_each_member's_sign": {"agree": 2, "disagree": 0}, "on_each_pair's_order": {"agree": 1, "disagree": 0}, "mean_difference": -0.06, "mean_absolute_difference_as_percent_of_the_mean_size": 12.1, "mean_absolute_difference_in_changes_between_members_as_percent_of_their_mean_size": 6.9}}}, {"quantity": "shift from the substrate's own line, of a surface atom that the species has changed, in eV", "methods_and_checks": ["Plane-wave PAW DFT in VASP 6.6.1, as the difference of total energies with and without a core hole, corrected on a surface for the hole's periodic images. Each functional takes the same structure, which r²SCAN+rVV10 in our DFT code relaxed, mostly from a learned potential's proposal. Each element's binding energies are tied to one measured line, so the functionals' agreement on their size shows little, and it's their changes between members that test them. The runs have a frozen core, and on our test molecules r²SCAN's 2p shifts of Al, Si, P and S were on average 6 to 7% larger than all-electron PySCF's, by up to 0.6 eV, and some metals' were off by as large a share or more. A small shift whose initial- and final-state parts nearly cancel can be off by a larger one. A member with unlike atoms of an element gives the sort that its note names. Unless the quantity names an element, that atom can be of another element from one member to the next, as the one that binds comes first. Outside metals each face has its own zero, its vacuum level, so a change of binding energy between faces includes that of their potentials, and spectra wouldn't show it as it stands. Members can differ in their site and coverage, and their own records have the known errors."], "members": [{"member": "bare monoclinic ZrO₂(-111)", "note": "3d5/2 of surface Zr bonded to 6 O, and to O of the species; its sort is unchecked against measurements", "r²SCAN": 0.05, "HSE06": 0.07, "PBEsol": 0.04}, {"member": "hydroxylated monoclinic ZrO₂(-111), with 4.5 bridging OH per nm²", "note": "3d5/2 of surface Zr bonded to 6 O, and to O of the species; its sort is unchecked against measurements", "r²SCAN": 0.04, "HSE06": 0.06, "PBEsol": 0.04}], "agreement": {"margin": 0.1, "all methods": {"on_each_member's_sign": {"agree": 0, "disagree": 0, "too_close_to_tell": 2}, "on_each_pair's_order": {"agree": 0, "disagree": 0, "too_close_to_tell": 1}}, "HSE06 against r²SCAN": {"on_each_member's_sign": {"agree": 0, "disagree": 0, "too_close_to_tell": 2}, "on_each_pair's_order": {"agree": 0, "disagree": 0, "too_close_to_tell": 1}, "mean_difference": 0.02, "mean_absolute_difference_as_percent_of_the_mean_size": null, "mean_absolute_difference_in_changes_between_members_as_percent_of_their_mean_size": null}, "PBEsol against r²SCAN": {"on_each_member's_sign": {"agree": 0, "disagree": 0, "too_close_to_tell": 2}, "on_each_pair's_order": {"agree": 0, "disagree": 0, "too_close_to_tell": 1}, "mean_difference": -0.005, "mean_absolute_difference_as_percent_of_the_mean_size": null, "mean_absolute_difference_in_changes_between_members_as_percent_of_their_mean_size": null}}}]}